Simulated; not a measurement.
{"material": "amorphous Nb₂Ti₂O₉ on InGaAs₂", "family": "amorphous insulators on silicon, germanium and other cubic channels", "design": {"channel": "InGaAs2", "host": "Ti", "guest": "Nb", "share": 0.5, "nitrogen": 0}, "what": "one periodic stack of amorphous Nb₂Ti₂O₉ and InGaAs₂(001), with two interfaces", "formula": "Ga24In24Nb22Ti22As40O111", "method": "A stack is periodic, with two abrupt interfaces on InGaAs₂(001), and has no native oxide, interlayer, hydrogen or fixed charge. Both of the channel's faces end in Ga and In. The insulator has just enough extra anions to take the electrons of the faces' cut bonds. The channel is an unstrained, ordered cell of eight atoms, and not a random alloy. The insulator was melted and quenched between the faces by the learned potential PET-MAD, with every mass set to 25 u, under restraints that keep the channel whole, its back bonds free of anions, the anions apart and the film unpolarised. Then r²SCAN relaxed it for up to about eight steps at one k-point, with the channel's inner planes held, and lined up the two sides by the potentials at their atoms. The insulator's edges are medians over 6 cells of the glass alone, which PET-MAD quenched and r²SCAN relaxed. They are from PBE0 with 1/ε∞ of exact exchange, in one snapshot of PET-MAD's zero-point and 300 K vibrations. The channel's edges are HSE06's at r²SCAN's lattice, with the valence edge raised as spin–orbit coupling raises r²SCAN's. The code is our DFT code, but for the channel's lattice and spin–orbit shift and the glass's ε∞, which are VASP's.", "check_against_measurements": {"summary": "This method failed its check, against internal photoemission from one group on 12 channels and photoemission from seven groups on silicon. Between channels, a change in the insulator's conduction edge over the channel's valence edge was 0.68 eV off (root mean square), where 0.5 was allowed and predicting no change gives 0.70. A change of insulator was 0.69 eV off for electrons, against 0.64, and 0.87 for holes, against 0.92. Without silica, both were about twice as far off as predicting no change. Against internal photoemission, the conduction edges of insulators other than silica lay 0.5 eV too low on silicon, on average, and 0.5 eV too high on germanium. Barriers for holes were 0.7 eV too high on average, and Al₂O₃'s and HfO₂'s on silicon 0.9 to 2.3 eV too high. Nine of the alloy channels weren't compared, SiGe among them. The channel's gap, which the barrier for electrons subtracts, is unchecked, as are the density, the permittivity and the bonds.", "properties": {}}, "caveats": ["The potential feels no long-range field, and it sets where the ions near the interface end up, and so the interface's dipole. Melting eight pairs again in r²SCAN moved their mean barriers by up to 0.7 eV, and the standard errors leave that out.", "A stack has a gap if r²SCAN gives it over 0.3 eV at its one k-point. The others are averaged in, and the mean is unsound if they are the majority.", "By our own rule, a cell is partly crystallised if its cations' strongest Bragg peak is over half a perfect crystal's. Glassy ones have 0.15 to 0.4 of it, and some lie between.", "The hybrid's gaps of these glasses can miss those of real films by about 2 eV either way. Silica's is 9.9 eV against a measured 8.9 (Afanas'ev and Stesmans, 2000)."], "this_stack": {"electron_barrier_ev": 1.431, "hole_barrier_ev": 3.209, "r2scan_gap_at_one_k_point_ev": 1.439}, "mean_of_all_stacks": {"electron_barrier_ev": 1.49, "hole_barrier_ev": 3.151, "percent_with_a_gap": 100.0}, "partly_crystallised": false, "strongest_bragg_peak_of_the_cations": 0.202, "mean_atom_of_the_channel_faces": {"bonds_to_insulator_anions": 2.438, "bonds_to_insulator_cations": 0.188, "bonds_along_the_face": 0.0, "share_with_under_four_bonds": 0.0}, "largest_force_left_ev_angstrom": 0.103, "quench_ps": 13.8, "structure_from_learned_potential": {"lattice_angstrom": [[11.782, 0.0, 0.0], [0.0, 11.782, 0.0], [0.0, 0.0, 35.324]], "sites_fractional": [["Ga", 0.0033, 0.0015, 0.4099], ["In", 0.23, 0.2277, 0.4238], ["Ga", 0.9783, 0.5138, 0.4171], ["In", 0.2221, 0.7567, 0.4168], ["Ga", 0.4367, 0.0005, 0.4243], ["In", 0.7579, 0.2803, 0.4235], ["Ga", 0.4957, 0.5339, 0.4119], ["In", 0.7187, 0.73, 0.4116], ["As", 0.1084, 0.376, 0.382], ["As", 0.3753, 0.1333, 0.3751], ["As", 0.1065, 0.8735, 0.3677], ["As", 0.372, 0.6445, 0.3722], ["As", 0.6093, 0.3816, 0.3782], ["As", 0.8758, 0.1358, 0.3784], ["As", 0.5954, 0.8816, 0.378], ["As", 0.8727, 0.6257, 0.3704], ["Ga", 0.9987, 0.2528, 0.3356], ["In", 0.2517, 0.0009, 0.3324], ["Ga", 0.993, 0.7449, 0.3305], ["In", 0.2457, 0.4956, 0.3359], ["Ga", 0.5018, 0.2513, 0.3344], ["In", 0.7442, 0.9958, 0.3365], ["Ga", 0.5022, 0.7572, 0.3325], ["In", 0.7429, 0.4929, 0.3321], ["As", 0.1151, 0.125, 0.2918], ["As", 0.385, 0.375, 0.2918], ["As", 0.1151, 0.625, 0.2918], ["As", 0.385, 0.875, 0.2918], ["As", 0.6151, 0.125, 0.2918], ["As", 0.885, 0.375, 0.2918], ["As", 0.6151, 0.625, 0.2918], ["As", 0.885, 0.875, 0.2918], ["Ga", 0.0, 0.0, 0.2501], ["In", 0.25, 0.25, 0.2501], ["Ga", 0.0, 0.5, 0.2501], ["In", 0.25, 0.75, 0.2501], ["Ga", 0.5, 0.0, 0.2501], ["In", 0.75, 0.25, 0.2501], ["Ga", 0.5, 0.5, 0.2501], ["In", 0.75, 0.75, 0.2501], ["As", 0.1151, 0.375, 0.2085], ["As", 0.385, 0.125, 0.2085], ["As", 0.1151, 0.875, 0.2085], ["As", 0.385, 0.625, 0.2085], ["As", 0.6151, 0.375, 0.2085], ["As", 0.885, 0.125, 0.2085], ["As", 0.6151, 0.875, 0.2085], ["As", 0.885, 0.625, 0.2085], ["Ga", 0.0, 0.25, 0.1668], ["In", 0.25, 0.0, 0.1668], ["Ga", 0.0, 0.75, 0.1668], ["In", 0.25, 0.5, 0.1668], ["Ga", 0.5, 0.25, 0.1668], ["In", 0.75, 0.0, 0.1668], ["Ga", 0.5, 0.75, 0.1668], ["In", 0.75, 0.5, 0.1668], ["As", 0.1151, 0.125, 0.1251], ["As", 0.385, 0.375, 0.1251], ["As", 0.1151, 0.625, 0.1251], ["As", 0.385, 0.875, 0.1251], ["As", 0.6151, 0.125, 0.1251], ["As", 0.885, 0.375, 0.1251], ["As", 0.6151, 0.625, 0.1251], ["As", 0.885, 0.875, 0.1251], ["Ga", 0.0082, 0.9978, 0.0841], ["In", 0.2483, 0.2513, 0.0813], ["Ga", 0.9992, 0.5043, 0.0837], ["In", 0.2455, 0.7572, 0.0811], ["Ga", 0.5032, 0.0037, 0.082], ["In", 0.747, 0.2484, 0.0815], ["Ga", 0.4947, 0.5024, 0.0842], ["In", 0.7509, 0.7503, 0.0836], ["As", 0.1133, 0.3883, 0.0398], ["As", 0.385, 0.1263, 0.0399], ["As", 0.106, 0.8768, 0.0383], ["As", 0.3901, 0.6324, 0.0419], ["As", 0.5995, 0.3752, 0.0427], ["As", 0.8976, 0.1242, 0.0432], ["As", 0.6286, 0.8805, 0.0403], ["As", 0.8903, 0.6321, 0.0413], ["Ga", 0.9776, 0.2754, 0.0029], ["In", 0.2495, 0.0003, 0.9998], ["Ga", 0.991, 0.7427, 0.9901], ["In", 0.2382, 0.5321, 0.0005], ["Ga", 0.4607, 0.2817, 0.9993], ["In", 0.7997, 0.9695, 0.0023], ["Ga", 0.5168, 0.7512, 0.0009], ["In", 0.7407, 0.5063, 0.0087], ["Ti", 0.6583, 0.707, 0.8494], ["Nb", 0.493, 0.9508, 0.8431], ["O", 0.5721, 0.7675, 0.6151], ["O", 0.3837, 0.4626, 0.8752], ["O", 0.7392, 0.2554, 0.9126], ["O", 0.5632, 0.1271, 0.5175], ["O", 0.5715, 0.6351, 0.8154], ["Ti", 0.1722, 0.2914, 0.858], ["Nb", 0.6862, 0.8705, 0.6011], ["O", 0.1336, 0.8403, 0.4641], ["Ti", 0.5119, 0.6422, 0.5908], ["Ti", 0.1253, 0.1928, 0.9354], ["O", 0.9062, 0.1198, 0.5749], ["O", 0.8569, 0.0351, 0.896], ["Nb", 0.819, 0.1403, 0.5229], ["O", 0.3249, 0.8958, 0.4372], ["O", 0.7876, 0.2463, 0.4813], ["Nb", 0.1726, 0.9383, 0.6175], ["O", 0.4948, 0.2913, 0.5905], ["O", 0.0839, 0.853, 0.6527], ["O", 0.4791, 0.5738, 0.4988], ["O", 0.9239, 0.896, 0.4382], ["Nb", 0.8306, 0.3583, 0.9349], ["O", 0.3008, 0.6649, 0.8341], ["Ti", 0.8502, 0.4056, 0.4985], ["O", 0.8146, 0.7013, 0.4609], ["Nb", 0.3572, 0.4556, 0.4915], ["Nb", 0.9349, 0.8245, 0.8274], ["O", 0.0883, 0.2399, 0.5475], ["Ti", 0.0195, 0.3706, 0.5605], ["O", 0.7311, 0.5034, 0.5018], ["O", 0.9501, 0.7803, 0.7725], ["O", 0.7015, 0.1782, 0.5683], ["Ti", 0.0665, 0.7013, 0.6519], ["Nb", 0.6246, 0.6242, 0.4986], ["O", 0.3786, 0.1496, 0.5435], ["O", 0.1266, 0.0695, 0.4374], ["O", 0.604, 0.8521, 0.859], ["O", 0.3972, 0.158, 0.6873], ["O", 0.4941, 0.4928, 0.9368], ["O", 0.9035, 0.4548, 0.9006], ["Nb", 0.2027, 0.9721, 0.893], ["O", 0.345, 0.0915, 0.4632], ["O", 0.4123, 0.8603, 0.8101], ["O", 0.899, 0.9738, 0.8119], ["O", 0.846, 0.3593, 0.9909], ["Nb", 0.431, 0.5763, 0.8415], ["O", 0.133, 0.4605, 0.5804], ["Ti", 0.6776, 0.0767, 0.6652], ["O", 0.7378, 0.6376, 0.8933], ["O", 0.5296, 0.6407, 0.8824], ["O", 0.1079, 0.8422, 0.9184], ["O", 0.187, 0.6427, 0.627], ["O", 0.1381, 0.688, 0.9777], ["O", 0.7435, 0.9453, 0.6428], ["Ti", 0.5099, 0.2364, 0.7121], ["Nb", 0.444, 0.2098, 0.4874], ["O", 0.1006, 0.573, 0.7814], ["O", 0.5412, 0.9595, 0.6747], ["O", 0.1301, 0.4312, 0.8438], ["Ti", 0.0872, 0.5818, 0.8367], ["O", 0.9619, 0.0885, 0.5085], ["O", 0.5338, 0.351, 0.679], ["O", 0.5588, 0.9835, 0.4567], ["O", 0.0314, 0.9196, 0.5796], ["Nb", 0.909, 0.6229, 0.8986], ["O", 0.7409, 0.0841, 0.9636], ["O", 0.2119, 0.7973, 0.7627], ["O", 0.2675, 0.8768, 0.5825], ["O", 0.8574, 0.31, 0.5436], ["O", 0.9396, 0.5973, 0.8412], ["O", 0.7101, 0.3666, 0.6167], ["O", 0.2914, 0.2652, 0.8267], ["O", 0.6366, 0.1464, 0.7097], ["O", 0.2045, 0.1282, 0.8874], ["O", 0.805, 0.81, 0.5753], ["Ti", 0.4224, 0.3222, 0.8053], ["Nb", 0.8175, 0.2522, 0.6046], ["Ti", 0.1834, 0.7007, 0.9263], ["O", 0.3503, 0.3701, 0.9763], ["Ti", 0.3393, 0.4283, 0.9269], ["O", 0.5515, 0.0659, 0.8092], ["O", 0.5318, 0.2279, 0.9565], ["O", 0.3699, 0.4931, 0.4402], ["O", 0.4629, 0.3546, 0.5137], ["Nb", 0.5291, 0.1464, 0.573], ["O", 0.2957, 0.3046, 0.4735], ["O", 0.0322, 0.9596, 0.8644], ["O", 0.5343, 0.9883, 0.9426], ["O", 0.2135, 0.3246, 0.9098], ["O", 0.9473, 0.7865, 0.5173], ["O", 0.2519, 0.5289, 0.5207], ["O", 0.9138, 0.8739, 0.9665], ["Ti", 0.3249, 0.0015, 0.551], ["Ti", 0.0509, 0.0914, 0.5542], ["O", 0.2255, 0.9285, 0.8408], ["O", 0.1918, 0.0135, 0.5206], ["O", 0.2603, 0.5494, 0.9401], ["O", 0.9792, 0.4613, 0.5178], ["O", 0.1802, 0.1701, 0.9795], ["O", 0.4541, 0.2715, 0.7581], ["O", 0.7223, 0.478, 0.9465], ["Nb", 0.9195, 0.0899, 0.851], ["O", 0.2868, 0.9587, 0.657], ["Nb", 0.0796, 0.7063, 0.7559], ["O", 0.5542, 0.2976, 0.8316], ["O", 0.9608, 0.6959, 0.6151], ["O", 0.0619, 0.0436, 0.9302], ["Ti", 0.2126, 0.9747, 0.4688], ["O", 0.0569, 0.6703, 0.7045], ["O", 0.7905, 0.169, 0.8309], ["O", 0.7455, 0.0061, 0.5083], ["O", 0.4188, 0.0379, 0.5985], ["O", 0.1064, 0.7009, 0.5561], ["O", 0.6315, 0.6355, 0.987], ["O", 0.39, 0.8578, 0.9888], ["O", 0.5206, 0.5203, 0.6214], ["O", 0.7989, 0.1672, 0.6487], ["O", 0.1616, 0.0827, 0.5965], ["O", 0.5972, 0.0944, 0.8788], ["Nb", 0.601, 0.6002, 0.9327], ["O", 0.4161, 0.4739, 0.8], ["Ti", 0.2571, 0.8073, 0.8129], ["Ti", 0.9673, 0.7846, 0.5704], ["O", 0.4292, 0.932, 0.5227], ["O", 0.6114, 0.9681, 0.5676], ["Ti", 0.6355, 0.1688, 0.836], ["O", 0.6145, 0.6322, 0.5532], ["O", 0.2818, 0.9774, 0.942], ["O", 0.9498, 0.3369, 0.6077], ["O", 0.6236, 0.791, 0.4986], ["Ti", 0.5616, 0.377, 0.629], ["Nb", 0.959, 0.7654, 0.4664], ["O", 0.3917, 0.9646, 0.8832], ["Nb", 0.4253, 0.0362, 0.6546], ["O", 0.029, 0.2071, 0.8531], ["O", 0.3669, 0.644, 0.5752], ["O", 0.915, 0.7901, 0.8842], ["O", 0.045, 0.6402, 0.4417], ["O", 0.3121, 0.7699, 0.9128], ["O", 0.987, 0.268, 0.9478], ["O", 0.7874, 0.7633, 0.8251], ["O", 0.0898, 0.6236, 0.8913], ["O", 0.6051, 0.614, 0.4393], ["O", 0.5745, 0.1337, 0.6322], ["O", 0.5351, 0.232, 0.4484], ["Nb", 0.6196, 0.1175, 0.934], ["Ti", 0.9634, 0.926, 0.917], ["O", 0.0955, 0.7533, 0.8248], ["Nb", 0.2079, 0.5995, 0.5736], ["O", 0.9277, 0.6527, 0.9485], ["Ti", 0.416, 0.8755, 0.9385], ["Nb", 0.5909, 0.9457, 0.5057], ["O", 0.5244, 0.7504, 0.945], ["O", 0.881, 0.417, 0.4445]]}, "structure_after_r2scan": {"lattice_angstrom": [[11.782, 0.0, 0.0], [0.0, 11.782, 0.0], [0.0, 0.0, 35.324]], "sites_fractional": [["Ga", 0.0115, 0.9972, 0.4115], ["In", 0.2407, 0.2232, 0.423], ["Ga", 0.993, 0.5102, 0.4161], ["In", 0.2263, 0.7481, 0.4164], ["Ga", 0.4544, 0.9835, 0.4216], ["In", 0.7348, 0.2462, 0.4265], ["Ga", 0.5099, 0.5312, 0.41], ["In", 0.7326, 0.7289, 0.4121], ["As", 0.1173, 0.3711, 0.3815], ["As", 0.3854, 0.1284, 0.3757], ["As", 0.1124, 0.8711, 0.3682], ["As", 0.3781, 0.6418, 0.3727], ["As", 0.6167, 0.3761, 0.3781], ["As", 0.8787, 0.131, 0.3805], ["As", 0.6037, 0.8756, 0.3776], ["As", 0.8814, 0.6233, 0.3706], ["Ga", 0.9989, 0.2525, 0.3361], ["In", 0.2541, 0.0029, 0.3328], ["Ga", 0.9959, 0.7472, 0.3305], ["In", 0.2488, 0.496, 0.3356], ["Ga", 0.5028, 0.2524, 0.3341], ["In", 0.7483, 0.9982, 0.3362], ["Ga", 0.5025, 0.7562, 0.3319], ["In", 0.746, 0.494, 0.3325], ["As", 0.1151, 0.125, 0.2918], ["As", 0.385, 0.375, 0.2918], ["As", 0.1151, 0.625, 0.2918], ["As", 0.385, 0.875, 0.2918], ["As", 0.6151, 0.125, 0.2918], ["As", 0.885, 0.375, 0.2918], ["As", 0.6151, 0.625, 0.2918], ["As", 0.885, 0.875, 0.2918], ["Ga", 0.0, 0.0, 0.2501], ["In", 0.25, 0.25, 0.2501], ["Ga", 0.0, 0.5, 0.2501], ["In", 0.25, 0.75, 0.2501], ["Ga", 0.5, 0.0, 0.2501], ["In", 0.75, 0.25, 0.2501], ["Ga", 0.5, 0.5, 0.2501], ["In", 0.75, 0.75, 0.2501], ["As", 0.1151, 0.375, 0.2085], ["As", 0.385, 0.125, 0.2085], ["As", 0.1151, 0.875, 0.2085], ["As", 0.385, 0.625, 0.2085], ["As", 0.6151, 0.375, 0.2085], ["As", 0.885, 0.125, 0.2085], ["As", 0.6151, 0.875, 0.2085], ["As", 0.885, 0.625, 0.2085], ["Ga", 0.0, 0.25, 0.1668], ["In", 0.25, 0.0, 0.1668], ["Ga", 0.0, 0.75, 0.1668], ["In", 0.25, 0.5, 0.1668], ["Ga", 0.5, 0.25, 0.1668], ["In", 0.75, 0.0, 0.1668], ["Ga", 0.5, 0.75, 0.1668], ["In", 0.75, 0.5, 0.1668], ["As", 0.1151, 0.125, 0.1251], ["As", 0.385, 0.375, 0.1251], ["As", 0.1151, 0.625, 0.1251], ["As", 0.385, 0.875, 0.1251], ["As", 0.6151, 0.125, 0.1251], ["As", 0.885, 0.375, 0.1251], ["As", 0.6151, 0.625, 0.1251], ["As", 0.885, 0.875, 0.1251], ["Ga", 0.0098, 0.9954, 0.0841], ["In", 0.2515, 0.247, 0.0817], ["Ga", 0.0014, 0.501, 0.0839], ["In", 0.2473, 0.7545, 0.0814], ["Ga", 0.5056, 0.9999, 0.0826], ["In", 0.7486, 0.2462, 0.082], ["Ga", 0.497, 0.4991, 0.0843], ["In", 0.7523, 0.7481, 0.0839], ["As", 0.1154, 0.3824, 0.0406], ["As", 0.3874, 0.119, 0.0408], ["As", 0.1053, 0.8704, 0.0386], ["As", 0.3899, 0.6261, 0.0422], ["As", 0.5991, 0.3685, 0.0431], ["As", 0.8968, 0.1208, 0.0436], ["As", 0.6262, 0.8747, 0.0406], ["As", 0.8896, 0.6256, 0.0418], ["Ga", 0.977, 0.2727, 0.0043], ["In", 0.2532, 0.9902, 0.0008], ["Ga", 0.9884, 0.7307, 0.9902], ["In", 0.2376, 0.5257, 0.0011], ["Ga", 0.4632, 0.2708, 0.9999], ["In", 0.8019, 0.9596, 0.0048], ["Ga", 0.5161, 0.7418, 0.001], ["In", 0.7395, 0.4999, 0.0093], ["Ti", 0.6498, 0.6764, 0.8487], ["Nb", 0.4928, 0.9198, 0.8421], ["O", 0.5972, 0.7511, 0.6148], ["O", 0.3877, 0.4338, 0.8774], ["O", 0.7432, 0.2421, 0.9153], ["O", 0.5907, 0.113, 0.5175], ["O", 0.5607, 0.5999, 0.816], ["Ti", 0.1764, 0.2605, 0.8589], ["Nb", 0.7133, 0.8519, 0.6009], ["O", 0.1442, 0.8369, 0.4641], ["Ti", 0.5455, 0.6241, 0.5893], ["Ti", 0.1263, 0.1808, 0.9386], ["O", 0.9375, 0.0968, 0.5742], ["O", 0.8561, 0.0149, 0.8935], ["Nb", 0.8487, 0.1239, 0.5217], ["O", 0.3356, 0.8867, 0.4355], ["O", 0.8134, 0.2324, 0.4808], ["Nb", 0.2043, 0.9145, 0.6164], ["O", 0.5314, 0.2745, 0.5903], ["O", 0.1237, 0.8213, 0.6518], ["O", 0.5123, 0.5504, 0.4984], ["O", 0.9331, 0.8912, 0.4406], ["Nb", 0.8328, 0.349, 0.936], ["O", 0.2864, 0.6295, 0.8358], ["Ti", 0.8774, 0.3893, 0.4963], ["O", 0.8263, 0.692, 0.4627], ["Nb", 0.3855, 0.4419, 0.49], ["Nb", 0.9226, 0.7654, 0.8211], ["O", 0.1187, 0.2191, 0.5453], ["Ti", 0.0488, 0.3499, 0.5589], ["O", 0.7568, 0.4874, 0.5012], ["O", 0.9498, 0.7301, 0.7662], ["O", 0.7329, 0.1588, 0.5683], ["Ti", 0.1, 0.6704, 0.6506], ["Nb", 0.6556, 0.6103, 0.4962], ["O", 0.4062, 0.1371, 0.5423], ["O", 0.1398, 0.0658, 0.4375], ["O", 0.6082, 0.8262, 0.8583], ["O", 0.428, 0.1488, 0.6848], ["O", 0.492, 0.4796, 0.9395], ["O", 0.9021, 0.4425, 0.8998], ["Nb", 0.2072, 0.9463, 0.893], ["O", 0.3643, 0.0787, 0.4633], ["O", 0.4119, 0.8208, 0.8126], ["O", 0.9176, 0.9246, 0.8159], ["O", 0.8458, 0.355, 0.9921], ["Nb", 0.4238, 0.5468, 0.8427], ["O", 0.1644, 0.4381, 0.5786], ["Ti", 0.7081, 0.0594, 0.6657], ["O", 0.7346, 0.6197, 0.8921], ["O", 0.5216, 0.6186, 0.8826], ["O", 0.1021, 0.8309, 0.9217], ["O", 0.2204, 0.6112, 0.6267], ["O", 0.1353, 0.6737, 0.978], ["O", 0.7667, 0.9247, 0.6435], ["Ti", 0.5386, 0.2228, 0.7115], ["Nb", 0.4646, 0.1907, 0.4872], ["O", 0.1117, 0.5388, 0.7812], ["O", 0.5642, 0.9446, 0.6755], ["O", 0.1343, 0.4048, 0.846], ["Ti", 0.0972, 0.5532, 0.8364], ["O", 0.9897, 0.0686, 0.5073], ["O", 0.5705, 0.3369, 0.6789], ["O", 0.5718, 0.9683, 0.4572], ["O", 0.0613, 0.8972, 0.5808], ["Nb", 0.9095, 0.6099, 0.8971], ["O", 0.7416, 0.0632, 0.9631], ["O", 0.2182, 0.7656, 0.7622], ["O", 0.303, 0.856, 0.5827], ["O", 0.8884, 0.2877, 0.5433], ["O", 0.946, 0.5779, 0.8385], ["O", 0.7472, 0.3451, 0.6167], ["O", 0.2962, 0.2337, 0.8275], ["O", 0.6625, 0.1304, 0.7101], ["O", 0.2015, 0.1063, 0.8924], ["O", 0.8349, 0.7893, 0.5775], ["Ti", 0.4272, 0.2908, 0.8045], ["Nb", 0.8528, 0.2291, 0.6039], ["Ti", 0.1784, 0.6873, 0.9264], ["O", 0.349, 0.3576, 0.9778], ["Ti", 0.3361, 0.4111, 0.9287], ["O", 0.5507, 0.0357, 0.8093], ["O", 0.5352, 0.2144, 0.9574], ["O", 0.3889, 0.4854, 0.4397], ["O", 0.4885, 0.3343, 0.5118], ["Nb", 0.562, 0.13, 0.5723], ["O", 0.3225, 0.2912, 0.4715], ["O", 0.049, 0.9636, 0.8738], ["O", 0.5318, 0.9773, 0.9428], ["O", 0.2148, 0.3058, 0.9106], ["O", 0.973, 0.7668, 0.5181], ["O", 0.2794, 0.5134, 0.5192], ["O", 0.9076, 0.8583, 0.9686], ["Ti", 0.3483, 0.9909, 0.5512], ["Ti", 0.0822, 0.0718, 0.5526], ["O", 0.2253, 0.9008, 0.8404], ["O", 0.2161, 0.9981, 0.5202], ["O", 0.2589, 0.5366, 0.9402], ["O", 0.0059, 0.443, 0.5184], ["O", 0.1911, 0.162, 0.9811], ["O", 0.4714, 0.25, 0.7569], ["O", 0.7212, 0.4674, 0.947], ["Nb", 0.9276, 0.0585, 0.849], ["O", 0.3121, 0.9507, 0.6562], ["Nb", 0.0906, 0.669, 0.7539], ["O", 0.5578, 0.2692, 0.8312], ["O", 0.9925, 0.6692, 0.6144], ["O", 0.0382, 0.0427, 0.9428], ["Ti", 0.2282, 0.9677, 0.4672], ["O", 0.0828, 0.6322, 0.7025], ["O", 0.7944, 0.1309, 0.8278], ["O", 0.7697, 0.9931, 0.5067], ["O", 0.4486, 0.0263, 0.5976], ["O", 0.1393, 0.6831, 0.5566], ["O", 0.6319, 0.6297, 0.9862], ["O", 0.3905, 0.8484, 0.9893], ["O", 0.5651, 0.5043, 0.6206], ["O", 0.8317, 0.1447, 0.6485], ["O", 0.1998, 0.0582, 0.5926], ["O", 0.6069, 0.0753, 0.8791], ["Nb", 0.5984, 0.5856, 0.9331], ["O", 0.4085, 0.4411, 0.8019], ["Ti", 0.2519, 0.7762, 0.8134], ["Ti", 0.9972, 0.7621, 0.5708], ["O", 0.4551, 0.92, 0.5242], ["O", 0.6413, 0.9516, 0.5673], ["Ti", 0.6399, 0.1389, 0.8347], ["O", 0.6461, 0.6209, 0.5516], ["O", 0.2799, 0.9616, 0.9427], ["O", 0.9838, 0.3145, 0.6071], ["O", 0.645, 0.7785, 0.499], ["Ti", 0.5999, 0.3605, 0.6288], ["Nb", 0.9725, 0.7583, 0.4665], ["O", 0.3952, 0.9461, 0.8824], ["Nb", 0.4536, 0.0233, 0.6537], ["O", 0.0346, 0.1808, 0.8502], ["O", 0.3989, 0.6176, 0.5749], ["O", 0.9154, 0.7668, 0.8773], ["O", 0.0611, 0.6397, 0.4399], ["O", 0.3018, 0.7637, 0.9109], ["O", 0.9921, 0.2676, 0.9501], ["O", 0.773, 0.7147, 0.8182], ["O", 0.0899, 0.6085, 0.8905], ["O", 0.6216, 0.6078, 0.4384], ["O", 0.6075, 0.1138, 0.632], ["O", 0.5685, 0.2067, 0.4489], ["Nb", 0.6225, 0.1047, 0.9342], ["Ti", 0.9661, 0.9285, 0.9221], ["O", 0.094, 0.7249, 0.8212], ["Nb", 0.2392, 0.5771, 0.5722], ["O", 0.9282, 0.6424, 0.9466], ["Ti", 0.4176, 0.8648, 0.939], ["Nb", 0.614, 0.9326, 0.5052], ["O", 0.5165, 0.7355, 0.9441], ["O", 0.9081, 0.4144, 0.4462]]}, "definitions": "The barrier for holes is the channel's valence edge less the insulator's, and that for electrons is the insulator's conduction edge less the channel's. By our own rule, the glass's valence edge passes over one filled level for every 20 anions, which in oxides usually puts it 0.2 to 0.7 eV under the highest, and with nitrogen can put it further. Its conduction edge passes over up to as many empty levels that are spread over fewer than ten atoms.", "run_times": ["r²SCAN and HSE06 on the channel's crystal in our DFT code (8 atoms): 279 s on 16 vCPUs (AMD EPYC).", "melt, quench and vibrations of the glass with PET-MAD, 6 runs (104 atoms): 1,582 to 1,771 s each on 4 vCPUs (AMD EPYC).", "r²SCAN relaxation of the glass in our DFT code, 6 runs (104 atoms): 267 to 966 s each on 16 vCPUs (AMD EPYC, Intel Xeon).", "levels of the glass in our DFT code, once with HSE06 and twice with dielectric-dependent PBE0, 6 runs (104 atoms): 393 to 732 s each on 16 vCPUs (AMD EPYC, Intel Xeon).", "melt and quench of the insulator on the channel with PET-MAD, 10 runs (243 atoms): 1,373 to 2,457 s each on 16 vCPUs (AMD EPYC).", "r²SCAN relaxation of the stack in our DFT code, 10 runs (243 atoms): 289 to 676 s each on 16 vCPUs (AMD EPYC, Intel Xeon)."]}